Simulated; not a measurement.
{"formula": "Y5Ga3", "space_group": "C2/m", "property": "magnetic moments under pressure", "method": {"name": "r²SCAN, from cells of slightly less and more volume with the shape and atoms relaxed, at 0 K", "program": "dft", "known_error": "In our tests of r²SCAN on three strongly magnetic metals, the net moment's fall with pressure was within 12% of the measured one in two of them, but three times too small in YFe₂, and in 29 crystals whose d ln m/d ln V was 1 or more, another meta-GGA found no magnetic order in half, and typically differed by a factor of two in the rest."}, "caution": "Some of these results are doubtful; see the notes after them.", "structure": {"cell": {"a": 8.623, "b": 14.749, "c": 6.603, "beta": 91.55}, "sites": [["Y", "4g", 0, 0.1445, 0], ["Y", "4h", 0, 0.1866, 0.5], ["Y", "4i", 0.2691, 0, 0.2824], ["Y", "8j", 0.1288, 0.3787, 0.228], ["Ga", "4i", 0.0886, 0, 0.6834], ["Ga", "8j", 0.1991, 0.2981, 0.7918]], "relaxed_in": "r²SCAN", "starting_structure": "a calculated one from the Materials Cloud three-dimensional crystals database, as copied in the data set Massive Atomic Diversity"}, "values": {"log_moment_slope_with_log_volume": 4.3, "hydrostatic_bulk_modulus_GPa": 57.4}, "ground_state": {"method": "r²SCAN", "program": "dft", "energy_above_hull_meV_per_atom": 16, "magnetic_order": "ferromagnetic", "kind_of_order_is_decided_in_this_method": false}, "notes_on_the_results": {"notes": ["With 2% less and more volume (steps of 0.02 in ln V), and the shape and atoms relaxed, in the same magnetic order, the pressure changes by +1.18 and −1.11 GPa, which is a bulk modulus of 57.4 GPa. Each 1% of volume changes a by 0.27%, b by 0.24% and c by 0.49%, and the angles too.", "The integral of the spin density's size, which is 0.12 μB per atom, changes by −9.97% when squeezed and by +7.21% when stretched, so d ln m/d ln V is 4.30. The net moment changes by −0.040 and +0.027 μB per formula unit.", "Its elastic constants didn't settle whether the structure is mechanically stable, and these results are for it with its symmetry kept.", "The remaining notes are on the crystal's structure and ground state.", "Another structure of this formula, a measured one (COD 1528255) in space group P4/ncc, lies 6 meV per atom below the crystal.", "The magnetic order is undecided, since a rougher run with opposed spins, which are slight within the atomic spheres, ended near or below parallel spins and wasn't followed up. DFT often gives a metal weak moments that the real one lacks, so this one's may not be real."]}, "run_times": {"this_property": ["r²SCAN relaxation in a fixed cell, 7 runs (16 atoms, 252 k-points, spin-polarised): from 3.6 min (1 step) to 9.6 min (5 steps) on 16 vCPUs (AMD EPYC), summing to 51 min."]}}